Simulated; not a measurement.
{"formula": "Ti2Pd9Pt", "space_group": "P4/mmm", "property": "orbital make-up of the electronic states", "method": {"name": "r²SCAN, with Löwdin's projections of the states", "program": "our DFT code", "known_error": "In our tests on 61 crystals, our DFT code and VASP agreed within 0.05 eV on a centre and 1 point on a share nine times in ten, but another choice of orbitals often changes a share by 10 to 60% of itself, and typically moves a centre by 0.1 eV, or by 0.3 for an early metal's d and 0.7 for a metal's p."}, "notes": ["Our DFT code projects the states on free atoms' orbitals, made orthogonal by Löwdin's method, and our own script averages over energy, so counts and shares are approximate.", "A shell's centre is the mean energy of the middle 80% of its filled states, over all its element's atoms, and its marks are the means around their 10% and 90% points. Its count includes its share of the bonds, so a formally empty shell has one too.", "Energies are from the Fermi level, and states are counted down to −12 eV, or −17 for Ti 3d. A shell may have gaps between its marks, so its centre is a mean and needn't be a level. Weight in a distant band can pull a mark far out, and the centre too.", "Densities of states are of both spins, and are converged to about 5%, except beside narrow peaks and in dips. Those at the Fermi level are averaged over about 0.1 eV, so beside a steep edge they take in its tail.", "The rest of the states lies in shells that aren't named, such as most elements' outer s, or in no orbital, as between the atoms. Most metals' empty p shells aren't projected on, so their neighbours' counts and shares take in part of that weight.", "These states are calculated without spin–orbit coupling, which would split Pt 5d."], "values": {"filled_shells": {"Ti 3d": {"electrons_per_atom": 2.6, "centre_eV": -2.58, "lower_mark_eV": -4.9, "upper_mark_eV": -0.5}, "Pd 4d": {"electrons_per_atom": 9.3, "centre_eV": -2.98, "lower_mark_eV": -4.9, "upper_mark_eV": -0.9}, "Pt 5d": {"electrons_per_atom": 9.0, "centre_eV": -2.51, "lower_mark_eV": -4.9, "upper_mark_eV": -0.5}}, "states_at_the_fermi_level_per_eV_per_atom": 0.7, "mean_states_per_eV_per_atom_in_ranges_from_the_fermi_level": {"−1.5 to 0 eV": 1.22, "−0.3 to 0 eV": 0.9, "0 to 0.3 eV": 0.39, "0 to 1.5 eV": 0.83}, "shares_at_the_fermi_level_percent": {"Pd 4d": 56, "Ti 3d": 15, "Pt 5d": 14, "the rest": 15}, "states_at_the_fermi_level_per_eV_per_atom_of_its_element": {"Ti 3d": 0.63, "Pd 4d": 0.52, "Pt 5d": 1.21}}, "structure": {"cell": {"a": 3.9, "c": 11.732}, "sites": [["Ti", "2g", 0, 0, 0.3296], ["Pd", "1c", 0.5, 0.5, 0], ["Pd", "2e", 0, 0.5, 0.5], ["Pd", "2h", 0.5, 0.5, 0.3368], ["Pd", "4i", 0, 0.5, 0.1743], ["Pt", "1a", 0, 0, 0]], "relaxed_in": "r²SCAN", "starting_structure": "a calculated one from the Alexandria database"}, "ground_state": {"method": "r²SCAN", "program": "our DFT code", "energy_above_hull_meV_per_atom": 48, "magnetic_order": "none"}, "notes_on_the_results": {"notes": ["Within 1.5 eV of the Fermi level the density of states, per eV and atom and averaged over about 0.1 eV, is highest (1.81) at +1.15 eV. Within 1.5 eV of the Fermi level it is lowest (0.29) at +0.30 eV."]}, "run_times": {"this_property": ["Our DFT code, r²SCAN single point with density of states (12 atoms, 243 k-points, 1,734-point k-mesh for the density of states): 23 s on 16 vCPUs (AMD EPYC)."]}}